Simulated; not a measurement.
{"formula": "HgZnSe2", "space_group": "P-4m2", "property": "band gap", "method": {"name": "HSE06, without phonons or spin–orbit coupling, but for the values that name the coupling", "program": "dft", "known_error": "In our tests on 27 semiconductors to which it gave under 1 eV, HSE06 missed the measured gap by 0.2 eV on average."}, "notes": ["The change that spin–orbit coupling makes to the gap is from HSE06 made self-consistent with it.", "In our tests on 16 gaps under 4 eV, HSE06 with the coupling was 0.2 eV narrower than measured on average, and it can be 1 eV narrower in an ionic crystal."], "caution": "The crystal's structure or ground state is in some doubt; see the notes after the results.", "values": {"band_gap_eV": 0.91, "gap_type": "direct", "valence_top_at": "Γ", "conduction_bottom_at": "Γ", "least_direct_gap_eV": 0.91, "band_gap_with_spin_orbit_eV": 0.78, "least_direct_gap_with_spin_orbit_eV": 0.78}, "structure": {"cell": {"a": 4.135, "c": 5.965}, "sites": [["Hg", "1a", 0, 0, 0], ["Zn", "1c", 0.5, 0.5, 0.5], ["Se", "2g", 0, 0.5, 0.2772]], "relaxed_in": "r²SCAN+rVV10", "starting_structure": "a calculated one from the Open Quantum Materials Database"}, "ground_state": {"method": "r²SCAN+rVV10", "program": "dft", "energy_above_hull_meV_per_atom": 27, "band_gap_eV": 0.36, "band_gap_with_spin_orbit_eV": 0.26, "magnetic_order": "none"}, "notes_on_the_results": {"notes": ["The coupling changes the ground state's gap by at most a third, and on average narrows its direct gaps by under a third of the least one, so the bands are taken not to be inverted by it.", "The remaining notes are on the crystal's structure and ground state.", "Another structure of this formula, one from Alexandria in space group I-42d, lies 11 meV per atom below the crystal."]}, "run_times": {"this_property": ["HSE06 single point (4 atoms, 245 k-points): 15 s on 16 vCPUs (AMD EPYC).", "HSE06+SOC single point (4 atoms, 245 k-points): 67 s on 16 vCPUs (AMD EPYC).", "HSE06+SOC single point with band energies (4 atoms, 245 k-points, bands at 5 k-points): 2.2 min on 16 vCPUs (AMD EPYC).", "Together these used 58 vCPU-minutes."]}}